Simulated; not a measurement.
{"material": "amorphous B₅₆N₄₄ at 3.434 g/cm³", "family": "covalent amorphous films", "design": {"base": "B", "second": "N", "second_percent": 44, "third": null, "third_percent": 0, "fourth": null, "fourth_percent": 0, "packing": 99}, "nominal_atomic_percent": {"B": 56.0, "N": 44.0}, "method": "Learned potentials (NEPs) cooled 6 melts of about 100 atoms (starting temperature 4900 to 6400 K) at 190 to 900 K/ps, at the design's density. Of several coolings of each, the amorphous one of lowest energy was annealed by the learned potential PET-MAD. The amorphous ones were 4 from NEP89. r²SCAN+rVV10 then relaxed each glass's atoms at 0 K. Springs hindered gas molecules from forming while it was hot, and where there is Si they also hinder any O from bonding to C or H. The density is an input. So fast a quench leaves far more dangling bonds than a real film has, and the composition may really crystallise or unmix. VASP then calculated the cells in r²SCAN+rVV10 at one k-point, without spin. A cell counts as relaxed if no force is over 0.15 eV/Å. A learned potential proposes how the ions follow a strain or a field, and directions in which it slides are pinned. That can leave one cell's modulus a fifth too high. The moduli are Voigt's averages, an upper bound. Neighbours are counted within 0.4 Å of the sum of their covalent radii but not across four-membered rings, and their means are over the atoms other than hydrogen. The mean bond length averages each kind of bond's median, and leaves out bonds to hydrogen. The formation energy is from the elements' crystals and molecules, whose runs had their own cutoff and k-meshes, with no correction. The electrons' responses are plain r²SCAN's. The spectrum is of independent electrons on a finer mesh, with the empty bands raised by HSE06's shift. The index is at 633 nm, from ε∞ in a finite field, with that spectrum's dispersion. A defect's absorption can pull a cell's index below √ε∞.", "check_against_measurements": {"summary": "Against measurements on deposited films, at their measured densities, this method's mean error, and its root-mean-square error in a change, were: Young's modulus 15% high and 31% (9 cases, and 4 with no value); index 31% high and 76% (10 cases, and 7 with no value); dielectric constant κ 4% low and 23% (13 cases, and 1 with no value). Over amorphous materials of all sorts, they were 1% high and 2% for 50 bond lengths, and 1% high and 13% for 53 coordination numbers. The index did no better than predicting no change. No formation energy or thermal conductivity was compared.", "properties": {"Young's modulus": {"bar": "missed, with an error in a change of 31%, against a bar of 22% and 143% for predicting no change", "least_change_taken_as_resolved": "37%"}, "dielectric constant κ": {"bar": "missed, with an error in a change of 23%, against a bar of 15% and 40% for predicting no change", "least_change_taken_as_resolved": "27%"}, "mean bond length": {"bar": "missed, with an error in a change of 2.7% among films, against a bar of 2% and 22% for predicting no change", "least_change_taken_as_resolved": "4%"}, "mean coordination number": {"bar": "missed, with an error in a change of 13% (15% among films), against a bar of 10% and 69% for predicting no change", "least_change_taken_as_resolved": "17%"}}, "failed": {"refractive index": "an error in a change of 76%, against a bar of 3.5% and 18% for predicting no change"}}, "density_g_per_cm3": {"mean": 3.434, "standard_error": 0.0, "cells": 4}, "youngs_modulus_gpa": {"mean": 719.119, "standard_error": 3.563, "cells": 4}, "refractive_index": {"mean": 2.459, "standard_error": 0.036, "cells": 3}, "static_dielectric_constant": {"mean": 9.331, "standard_error": 0.212, "cells": 2}, "mean_coordination": {"mean": 4.08, "standard_error": 0.035, "cells": 4}, "mean_bond_length_angstrom": {"mean": 1.557, "standard_error": 0.004, "cells": 4}, "formation_energy_ev_per_atom": {"mean": -0.672, "standard_error": 0.005, "cells": 4}, "pressure_gpa": {"mean": 34.503, "standard_error": 0.966, "cells": 4}, "reuss_lower_bound_on_youngs_modulus_gpa": 707.791, "neighbours": {"B": {"B": {"number": 1.116, "median_distance_angstrom": 1.752}, "N": {"number": 3.085, "median_distance_angstrom": 1.522}}, "N": {"B": {"number": 3.926, "median_distance_angstrom": 1.522}}}, "notes_on_the_results": {"remarks": ["2 of the 6 melts ended with crystallites or stacked layers, and are left out.", "Cell 4 gave no ions' response. The learned potential, which proposes the ions' moves, kept sliding into other minima.", "HSE06's highest filled and lowest empty levels at Γ, which may be a defect's, lie 1.29, 2.03, 2.35 eV apart in the cells. It puts the six levels on each side of the gap 0.84 eV further apart, on average, than r²SCAN does.", "The cells' own indices are 2.408, 2.525, 2.446.", "These cells' mean spectrum absorbs at the index's wavelength (α is about 10,000 cm⁻¹), so that figure is the real part."]}, "run_times": ["melt and quenches on learned NEPs in LAMMPS, and an anneal on PET-MAD-S 1.6, 6 runs (100 atoms): 6,273 to 6,446 s each on 4 vCPUs (AMD EPYC).", "r²SCAN+rVV10 relaxation in VASP, 4 runs (100 atoms): 381 to 1,038 s each on 16 vCPUs (AMD EPYC).", "r²SCAN response to a field in VASP, 3 runs (100 atoms): 416 to 973 s each on 16 vCPUs (AMD EPYC).", "r²SCAN+rVV10 force constants in VASP, 2 runs (100 atoms): 483 to 561 s each on 16 vCPUs (AMD EPYC).", "r²SCAN+rVV10 elastic constants in VASP, 4 runs (100 atoms): 419 to 735 s each on 16 vCPUs (AMD EPYC, Intel Xeon).", "HSE06 levels in VASP, 3 runs (100 atoms): 52 to 63 s each on 16 vCPUs (AMD EPYC, Intel Xeon).", "r²SCAN optical spectrum in VASP, 3 runs (100 atoms): 153 to 284 s each on 16 vCPUs (AMD EPYC, Intel Xeon).", "r²SCAN+rVV10 force constants in VASP, with no result: 760 s on 16 vCPUs (AMD EPYC)."]}